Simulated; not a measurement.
{"formula": "MnGaTaO6", "space_group": "P4_2nm", "property": "magnetocrystalline anisotropy and orbital moments", "method": {"name": "r²SCAN with spin–orbit coupling, in the projected form, by second variation, without the spins' canting", "program": "dft", "known_error": "On insulators with first-row d³ or high-spin d⁵ ions in our tests, it missed the measured anisotropy by up to 0.35 meV per magnetic atom. On eight of those in the DFT code, second variation missed by up to 0.13 meV, which was half of that crystal's measured value, and gave the wrong sign for one with a tiny anisotropy. r²SCAN has no unique form for spins that can tilt. On 60 random magnets with small cells, in the DFT code but with older PAW data and coarser k-meshes, the spin–orbit part in its multicollinear form, which we trust less, differed from the projected form's by a median of 21%, and had the other sign for 6."}, "notes": ["Spin–orbit coupling is added to the collinear state by second variation. In r²SCAN the spin moments within atomic spheres are Mn ±2.51 μB. This calculation leaves out the U, so its moments and gap differ from the ground state's. Without spin–orbit coupling, and on a rough k-mesh, the gap is about 1.6 eV.", "With so heavy an element, second variation can be a third off a self-consistent result.", "The anisotropy is for 0 K, and includes the dipolar energy. We haven't tested the orbital moments against measurements.", "The remaining notes are on the crystal's structure and ground state.", "In our tests on oxides, the gap in r²SCAN with a U missed measured ones by 0.5 eV on average, and was about as often too wide as too narrow.", "r²SCAN+U can choose the wrong magnetic order, or give one to a crystal that really has none."], "caution": "Some of these results are doubtful; see the notes after them.", "structure": {"cell": {"a": 4.565, "c": 8.905}, "sites": [["Mn", "2a", 0, 0, 0], ["Ga", "2a", 0, 0, 0.3319], ["Ta", "2a", 0, 0, 0.6653], ["O", "4c", 0.1912, 0.1912, 0.1617], ["O", "4c", 0.1933, 0.1933, 0.8374], ["O", "4c", 0.2044, 0.2044, 0.5012]], "relaxed_in": "r²SCAN+U (U = 1.7 eV on Mn)", "starting_structure": "a calculated one from the Alexandria database"}, "values": {"anisotropy_constant_MJ_per_m3": -0.16, "anisotropy_energy_meV_per_magnetic_atom": -0.094, "easy_plane_at_right_angles_to": "c", "direction_is_clear_of_the_known_error": false, "orbital_moments_μB": {"spins along c": {"Mn": -0.016}, "spins along a": {"Mn": -0.02}}}, "ground_state": {"method": "r²SCAN+U", "program": "dft", "energy_above_hull_meV_per_atom": 26, "magnetic_order": "antiferromagnetic"}, "notes_on_the_results": {"notes": ["In the calculated order, spins are opposed in all of the Mn–Mn pairs at 4.56 Å and in half at 5.50 Å. The real crystal's pattern can be another.", "The spins come out lying in the plane at right angles to c. Along c they cost 0.094 meV per magnetic atom more, so K = −0.162 MJ/m³. In our tests on insulators semilocal functionals have missed by as much as this K, so which direction is easiest is in some doubt.", "In meV per magnetic atom, the energy along a less that along c is made of −0.105 from spin–orbit coupling in second variation and +0.011 from the dipolar fields between the atoms (without a sample's shape). Half the change in each element's spin–orbit energy is Mn −0.072, Ga −0.001, Ta −0.026, O −0.004. That splits what two elements cause together equally between them, and would add up to the first part if second order were exact.", "Orbital moments are means over a site's atoms, projected on orthogonalised (Löwdin) atomic orbitals, in second variation, and positive where parallel to the atom's spin.", "The dipolar part is summed over the spin density of the run without spin–orbit coupling. It leaves out each atom's field on itself, taking an atom to be all the points that lie nearest to it. With touching spheres as the atoms, it would be +0.007 meV per magnetic atom, in place of +0.011.", "In its projected form, r²SCAN sees the spin density only along the direction that is being tested, so a tilt of the spins away from that direction has no exchange field. Symmetry lets the spins cant when they lie along some of these directions. The projected form leaves out the energy of that canting, which can exceed the whole anisotropy, and reverse its sign. Second variation in the multicollinear form, which includes canting but can also give an ion a false anisotropy, above all one of spin ½, would make the whole energy along a less that along c −0.069 meV per magnetic atom, in place of −0.094.", "The finest k-mesh has 256 points, with a smearing of 0.05 eV. The directions are compared by their free energies at that smearing. The PAW data and the cutoff, of 594 eV, are the defaults of the DFT code."]}, "run_times": {"this_property": ["r²SCAN single point (36 atoms, 32 k-points, spin-polarised): 22 s on 8 vCPUs (Intel Xeon).", "NumPy and SciPy, dipolar sum over the spin density: 19 s on 8 vCPUs (Intel Xeon).", "r²SCAN single point with force-theorem magnetic anisotropy, continued from the converged state, 3 runs (36 atoms, 32 k-points, spin-polarised): from 4.5 min to 8.4 min (256-point k-mesh for the non-self-consistent bands) on 8 vCPUs (Intel Xeon), summing to 20 min.", "Together these used 2.7 vCPU-hours."]}}